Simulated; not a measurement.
{"formula": "TlHgV2Br8", "space_group": "P1", "property": "band gap", "method": {"name": "HSE06, without phonons or spin–orbit coupling", "program": "dft", "known_error": "In our tests on 44 magnetic insulators of 3d metals, HSE06 missed the measured gap, mostly an edge of absorption, by 0.7 eV on average, and was usually too wide."}, "notes": ["The least direct gap is taken within one spin.", "Spin–orbit coupling, which is left out, may narrow or close this gap.", "In our tests on 202 insulators with thallium, it took 0.15 eV off the gap in the median, and up to 1.0.", "HSE06's band edges were sought on its k-mesh, at points where the ground state's bands lie at or near their edges, and where its own levels pointed to a narrower gap. So a place that symmetry doesn't fix is usually taken from those bands, and is only rough.", "HSE06 can hold up moments and open a false gap in a compound that is really a metal, as many with one d electron or a mixed valence are.", "HSE06 with spin–orbit coupling isn't set up here for magnets.", "Coordinates of k are in the reciprocal axes of the conventional cell.", "The remaining notes are on the crystal's structure and ground state.", "r²SCAN+U+rVV10 can choose the wrong magnetic order, or give one to a crystal that really has none.", "With a U, an order of the d orbitals can distort a crystal far more than it really does."], "caution": "The crystal's structure or ground state is in some doubt; see the notes after the results.", "values": {"band_gap_eV": 0.76, "gap_type": "between opposite spins", "valence_top_at": "zone-boundary point k = (0.5, 0.5, 0.5)", "conduction_bottom_at": "zone-boundary point k = (0, 0, 0.5)", "least_direct_gap_eV": 1.8, "least_direct_gap_at": "near k = (0.4, 0.06, 0.64)", "band_gap_with_spin_orbit_eV": null, "sizes_of_the_largest_moments_within_atomic_spheres_μB": {"V": 1.73, "Hg": 0.36}}, "structure": {"cell": {"a": 6.681, "b": 6.882, "c": 9.838, "alpha": 83.72, "beta": 73.25, "gamma": 65.37}, "sites": [["Tl", "1a", 0, 0, 0], ["Hg", "1a", 0.558, 0.4971, 0.5041], ["V", "1a", 0.428, 0.0822, 0.3365], ["V", "1a", 0.8702, 0.5954, 0.801], ["Br", "1a", 0.0359, 0.745, 0.5949], ["Br", "1a", 0.0797, 0.1074, 0.3048], ["Br", "1a", 0.1309, 0.443, 0.9425], ["Br", "1a", 0.4, 0.1216, 0.579], ["Br", "1a", 0.5134, 0.3654, 0.207], ["Br", "1a", 0.556, 0.8852, 0.9372], ["Br", "1a", 0.7488, 0.3327, 0.7581], ["Br", "1a", 0.7573, 0.7551, 0.2728]], "relaxed_in": "r²SCAN+U+rVV10 (U = 1 eV on V)", "starting_structure": "a calculated one from the Alexandria database"}, "ground_state": {"method": "r²SCAN+U+rVV10", "program": "dft", "energy_above_hull_meV_per_atom": 181, "band_gap_eV": 0.3, "band_gap_with_spin_orbit_eV": 0.29, "magnetic_order": "ferromagnetic", "kind_of_order_is_decided_in_this_method": false}, "notes_on_the_results": {"notes": ["The valence top is in the minority spin, and the conduction bottom in the other.", "The remaining notes are on the crystal's structure and ground state.", "The crystal's relaxation moved far from the starting structure.", "The crystal's relaxation began in space group R-3 with 12 atoms in the primitive cell, and didn't keep that symmetry.", "The crystal's strongest bonds, judged by their lengths, formed layers before its relaxation, and now form a three-dimensional network.", "The magnetic order is undecided, since the lowest states are too close to rank with confidence.", "The gap depends on the order: in r²SCAN+U+rVV10 and on the same k-points, another state, with opposed spins and no net moment, has a gap that is 0.12 eV wider."]}, "run_times": {"this_property": ["HSE06 single point with band energies, 4 runs (12 atoms, 18 k-points, spin-polarised): from 73 s to 2.8 min (both of those: bands at 7 k-points) on 16 vCPUs (Intel Xeon), summing to 7.2 min.", "PBEsol+U single point, 2 runs (12 atoms, 8 k-points, spin-polarised): 10 to 11 s each on 4 vCPUs (Intel Xeon).", "PBEsol+U search for the lowest filling of the orbitals (12 atoms, 8 k-points, spin-polarised, light settings): 12 s on 4 vCPUs (Intel Xeon).", "Together these used 2.0 vCPU-hours."]}}